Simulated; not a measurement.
{"formula": "CsReCl4", "space_group": "Ama2", "property": "effective masses", "method": {"name": "r²SCAN+rVV10 without spin–orbit coupling or phonons, as the bare bands' conductivity masses, averaged over each edge's carriers at 300 K", "program": "The DFT code and BoltzTraP2 26.3.1"}, "notes": ["A carrier's mass is the harmonic mean over directions.", "The distance to the next band is the least at one k-point, among the states within 0.1 eV of the edge.", "A density-of-states mass gives the effective density of states at 300 K, and can lie under the conductivity mass where a band isn't parabolic.", "Spin–orbit coupling on its heavy atoms can change the masses markedly.", "Values are capped at 50 mₑ. A heavier mass is only rough, and the interpolation's noise can make it far too light.", "Coordinates of k are in the reciprocal axes of the conventional cell.", "The remaining notes are on the crystal's structure and ground state.", "The gap of a halide in r²SCAN+rVV10 is typically 25 to 35% too narrow, by our tests."], "caution": "Some of these results are doubtful; see the notes after them.", "structure": {"cell": {"a": 10.626, "b": 13.995, "c": 13.96}, "sites": [["Cs", "4a", 0, 0, 0], ["Cs", "4b", 0.25, 0.0925, 0.3946], ["Cs", "4b", 0.25, 0.3204, 0.1239], ["Re", "4b", 0.25, 0.1421, 0.7787], ["Re", "8c", 0.1354, 0.2849, 0.731], ["Cl", "4b", 0.25, 0.0614, 0.6343], ["Cl", "4b", 0.25, 0.1626, 0.9434], ["Cl", "4b", 0.25, 0.4262, 0.6839], ["Cl", "4b", 0.25, 0.4663, 0.3383], ["Cl", "8c", 0.0227, 0.1426, 0.7791], ["Cl", "8c", 0.0749, 0.1304, 0.2005], ["Cl", "8c", 0.0983, 0.3527, 0.881], ["Cl", "8c", 0.0992, 0.2484, 0.5714]], "relaxed_in": "r²SCAN+rVV10", "starting_structure": "a calculated one from the Materials Project"}, "values": {"electron_mass_mₑ": 31, "electron_masses_by_direction_mₑ": {"along c": 21, "along a": 28, "along b": "over 50"}, "electron_density_of_states_mass_mₑ": 10, "effective_density_of_conduction_states_at_300_K_per_cm3": 8.1e+20, "conduction_bottom_at": "zone-boundary point k = (0, 1, 0)", "distance_to_the_next_conduction_band_eV": 0.0, "hole_mass_mₑ": "over 50", "hole_masses_by_direction_mₑ": {"along a": 43, "along c": "over 50", "along b": "over 50"}, "hole_density_of_states_mass_mₑ": 15, "effective_density_of_valence_states_at_300_K_per_cm3": 1.5e+21, "valence_top_at": "Γ", "distance_to_the_next_valence_band_eV": 0.0}, "ground_state": {"method": "r²SCAN+rVV10", "program": "dft", "energy_above_hull_meV_per_atom": 56, "magnetic_order": "none"}, "notes_on_the_results": {"notes": ["Electrons, whose edge lies at the zone-boundary point k = (0, 1, 0): 20.7 mₑ along c, 27.5 along a and 77 along b, with a harmonic mean of 30.8. Their density-of-states mass, with all bands and valleys, is 10.1 mₑ. At the edge's own wavevector, the next band lies 0.08 eV higher. Among the states within 0.1 eV of the edge, that vertical distance falls to zero.", "Holes, whose edge lies at Γ: 42.9 mₑ along a, 57 along c and 120 along b, with a harmonic mean of 61. Their density-of-states mass, with all bands and valleys, is 15.2 mₑ. At the edge's own wavevector, the next band lies 0.03 eV lower. Among the states within 0.1 eV of the edge, that vertical distance falls to zero.", "The interpolation failed our checks on a uniform k-mesh of 54 points, so these masses are from one of 144, with any finer points near the band edges."], "on_the_method": {"known_error": "We have no test on bands as narrow as its electrons' and holes', whose masses depend strongly on the functional, and whose real carriers often hop as small polarons."}}, "run_times": {"this_property": ["r²SCAN+rVV10 single point with band energies, 9 runs (36 atoms, 16 k-points): from 31 s (bands at 16 k-points) to 5.3 min (bands at 320 k-points) on 16 vCPUs (AMD EPYC), summing to 26 min.", "BoltzTraP2, band interpolation and Boltzmann transport, 2 runs (36 atoms, 6 bands): 3 s (46 irreducible k-points) and 3 s (195 irreducible k-points) on 4 vCPUs (AMD EPYC).", "Together these used 7.1 vCPU-hours."]}}